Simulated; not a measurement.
{"formula": "Y2CoCuC", "space_group": "P4/mmm", "property": "magnetic moments under pressure", "method": {"name": "r²SCAN, from cells of slightly less and more volume with the shape and atoms relaxed, at 0 K", "program": "dft", "known_error": "In our tests of r²SCAN on three strongly magnetic metals, the net moment's fall with pressure was within 12% of the measured one in two of them, but three times too small in YFe₂, and in 29 crystals whose d ln m/d ln V was 1 or more, another meta-GGA found no magnetic order in half, and typically differed by a factor of two in the rest."}, "notes": ["The remaining notes are on the crystal's structure and ground state.", "r²SCAN puts the magnetic metals Cr, Fe and Co too low in energy beside many of their compounds, so one that has been made can seem unstable, most of all where that element is among its competing phases."], "caution": "The crystal's structure or ground state is in some doubt; see the notes after the results.", "values": {"log_moment_slope_with_log_volume": 5.67, "hydrostatic_bulk_modulus_GPa": 104}, "structure": {"cell": {"a": 4.944, "c": 3.588}, "sites": [["Y", "2e", 0, 0.5, 0.5], ["Co", "1a", 0, 0, 0], ["Cu", "1c", 0.5, 0.5, 0], ["C", "1b", 0, 0, 0.5]], "relaxed_in": "r²SCAN", "starting_structure": "a calculated one from the Open Quantum Materials Database"}, "ground_state": {"method": "r²SCAN", "program": "dft", "energy_above_hull_meV_per_atom": 1, "magnetic_order": "antiferromagnetic"}, "notes_on_the_results": {"notes": ["With 2% less and more volume (steps of 0.02 in ln V), and the shape and atoms relaxed, in the same magnetic order, the pressure changes by +2.17 and −2.01 GPa, which is a bulk modulus of 104 GPa. Each 1% of volume changes a by 0.37% and c by 0.27%.", "The integral of the spin density's size, which is 0.23 μB per atom, changes by −12.10% when squeezed and by +10.58% when stretched, so d ln m/d ln V is 5.67.", "The remaining notes are on the crystal's structure and ground state.", "DFT often gives a metal weak moments that the real one lacks, so this one's may not be real."]}, "run_times": {"this_property": ["r²SCAN relaxation in a fixed cell, 5 runs (10 atoms, 490 k-points, spin-polarised, 1 step): 16 to 27 s each on 16 vCPUs (AMD EPYC), summing to 99 s."]}}